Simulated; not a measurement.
{"formula": "BiSCl", "space_group": "Pnma", "property": "relaxed structure and formation energy", "method": {"name": "r²SCAN+rVV10", "program": "dft", "known_error": "On crystals of molecules or chains in our tests, it missed measured formation enthalpies by 0.07 eV per atom and volumes by 3% on average. Its competing phases and elements may have used any of our builds. Put on one zero, their energies agreed within 0.13 meV per atom in nine of ten, but about one magnetic run in fifty ended in another state."}, "notes": ["A learned potential took the relaxation's first steps, and DFT finished it. No distortion of lower symmetry was looked for, except any that an order of spins or orbitals brings, so the crystal may be unstable against one.", "The values with spin–orbit coupling rest on a further run, with no atom moved. All the others leave it out. In our tests on four compounds of Pb, formation energies lay 0.12 eV per atom below measured enthalpies on average without the coupling, and 0.03 below with it.", "The hull is built from a list of measured and predicted phases of these elements, in the same method. Most of those were relaxed by a learned potential and then loosely by DFT, which in a few left the potential's cell as it was.", "Without spin–orbit coupling, which lowers free atoms of Tl, Pb, Bi and Po, the cohesive energy is too high.", "The formation energy is relative to rhombohedral Bi, orthorhombic S₈ and Cl₂ molecules.", "Without spin–orbit coupling, the gap in r²SCAN+rVV10 of a compound of Pb, Bi or Po can be far wider than the real one, as it is in PbTe and Bi₂Te₃.", "With spin–orbit coupling a gap in r²SCAN+rVV10 is usually too narrow, so it needn't be nearer the real one than the gap without."], "structure": {"cell": {"a": 7.815, "b": 3.99, "c": 9.898}, "sites": [["Bi", "4c", 0.1394, 0.25, 0.1342], ["S", "4c", 0.3225, 0.25, 0.451], ["Cl", "4c", 0.0175, 0.25, 0.6909]], "relaxed_in": "r²SCAN+rVV10", "before_relaxation": {"source": "a measured one from the Crystallography Open Database", "space_group": "Pnma", "cell": {"a": 7.751, "b": 3.995, "c": 9.992}, "sites": [["Bi", "4c", 0.1397, 0.25, 0.1323], ["S", "4c", 0.3214, 0.25, 0.4514], ["Cl", "4c", 0.0194, 0.25, 0.6927]]}}, "values": {"formation_energy_eV_per_atom": -0.831, "energy_above_hull_meV_per_atom": 0, "cohesive_energy_eV_per_atom": 3.14, "band_gap_eV": 2.13, "gap_is_direct": false, "least_direct_gap_eV": 2.22, "density_g_per_cm3": 5.95, "volume_Å3_per_atom": 25.72, "magnetic_order": "none", "formation_energy_with_spin_orbit_eV_per_atom": -0.724, "band_gap_with_spin_orbit_eV": 1.49, "least_direct_gap_with_spin_orbit_eV": 1.58, "dimensions_of_bonding": 1, "is_polar": false, "nearest_neighbours_Å": {"Bi–S": 2.62, "Bi–Cl": 2.91}, "neighbours": {"Bi": "3 S (1 at 2.62 and 2 at 2.71 Å) and 4 Cl (2 at 2.91 and 2 at 3.39 Å) [1 more S at 3.45 Å]", "S": "3 Bi (1 at 2.62 and 2 at 2.71 Å)", "Cl": "4 Bi (2 at 2.91 and 2 at 3.39 Å, the nearest two 86° apart)"}, "shortest_distances_of_other_pairs_Å": {"Bi–Bi": 3.97}, "lowest_mixture_of_other_formulas": [{"formula": "Bi2S3", "space_group": "Pnma", "share_of_atoms": 0.556, "formation_energy_eV_per_atom": -0.454, "structure_is_from": "the Materials Project"}, {"formula": "BiCl3", "space_group": "Cmc2_1", "share_of_atoms": 0.444, "formation_energy_eV_per_atom": -1.23, "structure_is_from": "our own calculations"}], "energy_above_that_mixture_meV_per_atom": -32}, "measured": ["Measured at an unlisted temperature: a = 7.751 Å, b = 3.995 Å and c = 9.992 Å (Voutsas and Rentzeperis, Zeitschrift für Kristallographie 152, 109, 1980; COD 8103601). The relaxed volume is 0.2% smaller. In the measured cell, the relaxed fractional coordinates put every atom within 0.03 Å of its measured place.", "The measured enthalpy of formation is −0.717 ± 0.023 eV per atom, at 298 K, from decomposition pressures, taken here to be of the form with space group Pnma (Oppermann and Petasch, Zeitschrift für Naturforschung, 2003).", "The measured band gap is 1.89 eV, at an unstated temperature, taken here to be of the form with space group Pnma (quoted by Shi et al., Physical Review B, 2016).", "The measured standard entropy is 42.3 ± 3.5 J/(K·mol of atoms), at 298 K, from decomposition pressures (Oppermann and Petasch, Zeitschrift für Naturforschung, 2003).", "A measured enthalpy of formation is usually for about 298 K, and from the elements in their standard states. It includes zero-point motion and the heat that the compound and its elements take up from 0 K, which a calculated formation energy leaves out.", "A measured gap includes the effects of vibrations and of spin–orbit coupling, which usually narrow it, and an optical one is lower again by the exciton's binding. Where the gap is indirect, a value that isn't said to be direct or indirect may be the lowest direct gap.", "Measured: band gap 1.89 eV (experimental value quoted from Springer Materials).", "Measured: band gap 1.9 eV (powder).", "Measured: band gap 1.89 eV (SbSI type).", "Measured: density 6.04 g/cm³ (298 K, X-ray).", "Measured: formation enthalpy -208 kJ/mol (give or take 0.023, at 298 K, from decomposition pressures).", "Measured: formation enthalpy -0.717 eV per atom (give or take 0.023, at 298 K, from decomposition pressures).", "Measured: formation enthalpy -0.7169 eV/atom (powder, 298 K, decomposition pressure measurements).", "Measured: volume 25.33 Å³/atom (diffraction).", "Measured: volume 25.79 Å³/atom (diffraction)."], "notes_on_the_results": {"notes": ["Through its 3 S and 4 Cl, Bi shares faces with 2 Bi, edges with 4 Bi, and corners with 4 Bi.", "The strongest bonds, judged by their lengths, form chains, and the shortest contact between those is S–Cl at 3.36 Å.", "Another structure of this formula, one from OQMD in space group Pnma too but with its atoms arranged differently, lies 8 meV per atom above the crystal.", "No moments survive from a start with parallel spins.", "The band gap is indirect, from a point near k = (0, 0.19, 0) to Γ. At their nearest, the two edges' k-points lie 0.30 Å⁻¹ apart. The least direct gap lies at Γ. Here k is in the reciprocal axes of the conventional cell."]}, "run_times": {"relaxation_and_ground_state": ["r²SCAN+rVV10 single point, 2 runs (12 atoms): 5 s (24 k-points) and 9 s (36 k-points, spin-polarised) on 4 vCPUs (AMD EPYC).", "r²SCAN+rVV10 relaxation, 2 runs (12 atoms): 9 s (126 k-points, 2 steps) and 18 s (36 k-points, 9 steps) on 16 vCPUs (Intel Xeon).", "r²SCAN+rVV10 single point with band energies (12 atoms, 36 k-points, bands at 68 k-points): 12 s on 16 vCPUs (Intel Xeon).", "r²SCAN+rVV10 single point with band energies (12 atoms, 36 k-points, bands at 21 k-points): 10 s on 4 vCPUs (AMD EPYC).", "r²SCAN+rVV10+SOC single point with band energies, 2 runs (12 atoms, 24 k-points): 10 s (bands at 14 k-points) and 15 s (with a search for the band edges over many further k-points) on 16 vCPUs (Intel Xeon).", "Together these used 19 vCPU-minutes."]}}